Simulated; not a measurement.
{"formula": "SnVS2", "space_group": "R-3m", "property": "magnetic ordering temperature, exchange couplings and magnons", "method": {"name": "r²SCAN linear response, with a classical Monte Carlo", "program": "The DFT code and UppASD 6.0.2"}, "notes": ["The spins are turned slightly, with all the electrons free to relax, and the energy is mapped on E = −Σ J e·e over pairs of unit vectors, so a positive J favours parallel spins.", "The model leaves out anisotropy, which can hold a collinear order against a small gain.", "The Curie–Weiss temperature is much rougher than an ordering temperature, and can have the wrong sign where couplings compete.", "A coupling's neighbours are the number of such pairs that an atom of its first site has, on average.", "The values leave out spin–orbit coupling.", "The remaining notes are on the crystal's structure and ground state.", "Without a U, r²SCAN can turn an insulating sulfide or selenide with moments into a metal, as r²SCAN did GaV₄S₈ in our tests, though most such metals had no gap in HSE06 either.", "r²SCAN can give a metal moments that are too large, or that the real one lacks, and can choose the wrong order."], "caution": "Some of these results are doubtful; see the notes after them.", "values": {"neel_temperature_K": null, "mean_field_temperature_K": null, "curie_weiss_temperature_K": 16, "model_keeps_the_order": false, "magnon_bandwidth_meV": null, "mean_spins_with_what_they_induce_μB": {"V": 1.58}, "chief_couplings": [{"pair": "V–V", "distance_Å": 3.39, "neighbours": 2, "spins": "parallel", "J_meV": 13.6}, {"pair": "V–V", "distance_Å": 3.39, "neighbours": 4, "spins": "opposed", "J_meV": -11.4}, {"pair": "V–V", "distance_Å": 5.87, "neighbours": 2, "spins": "parallel", "J_meV": 2.0}, {"pair": "V–V", "distance_Å": 5.87, "neighbours": 4, "spins": "opposed", "J_meV": 0.7}, {"pair": "V–V", "distance_Å": 6.77, "neighbours": 4, "spins": "parallel", "J_meV": 0.9}, {"pair": "V–V", "distance_Å": 6.77, "neighbours": 2, "spins": "parallel", "J_meV": 0.5}, {"pair": "V–V", "distance_Å": 9.18, "neighbours": 4, "spins": "opposed", "J_meV": -0.9}, {"pair": "V–V", "distance_Å": 9.18, "neighbours": 2, "spins": "opposed", "J_meV": 0.2}, {"pair": "V–V", "distance_Å": 10.9, "neighbours": 4, "spins": "parallel", "J_meV": 0.7}, {"pair": "V–V", "distance_Å": 10.9, "neighbours": 8, "spins": "half opposed", "J_meV": 0.1}]}, "structure": {"cell": {"a": 3.387, "c": 24.926}, "sites": [["Sn", "3a", 0, 0, 0], ["V", "3b", 0, 0, 0.5], ["S", "6c", 0, 0, 0.111]], "relaxed_in": "r²SCAN", "starting_structure": "a calculated one from the Alexandria database"}, "ground_state": {"method": "r²SCAN", "program": "dft", "energy_above_hull_meV_per_atom": 104, "magnetic_order": "antiferromagnetic"}, "notes_on_the_results": {"notes": ["With all its spins parallel, the crystal lies 23 meV per spin above this order in r²SCAN, which is far more than in the model. So its spins don't follow the model, and none of these values can be relied on.", "In this calculation it is a metal.", "All of one atom's couplings add up to: V +77.7 meV. In such a sum each counts as positive where it favours this order. The model fades them out between 12 and 24 Å, and each sum is of the faded ones, though the chief couplings are given whole. Pairs that the crystal's symmetry relates have different couplings in this order, which no Heisenberg model on a rigid lattice would give. One cause may be that the order strains the cell, so that the pairs' lengths differ from those listed by up to 0.13 Å. The couplings are therefore averaged for all but the magnons, and then add up to: V +14.1 meV. In the model, parallel spins lie 5.0 meV per spin above this order, with the structure held.", "Cooled in UppASD, the model ends in a spiral or canted state, 0.47 meV per spin below this order. That gain is 6.2% of the cooled state's energy. In that state the V–V pairs at 5.87 Å that are opposed in this order have a mean cosine of −0.08, and the V–V pairs at 6.77 Å that are parallel in this order have a mean cosine of +0.23.", "In a classical Monte Carlo (UppASD) the cooled state orders at 30 K, against 58 K in mean field. Since that state isn't the collinear order that was calculated, neither of its temperatures is given as a value. Couplings from small turns may not hold so far from the calculated order, so they suggest only that turning some spins would lower it.", "The response is on a k-mesh of 675 points, with a smearing of 0.1 eV.", "A metal's distant couplings converge slowly. In our test on 142 metals of up to 16 atoms, by the force theorem, a k-mesh 1.5 times as fine, with the couplings faded out by 36 Å, changed the mean-field temperature by a median 1%. It changed those stiffnesses and magnon speeds that we would give as values by a median 3%, and one in ten by over 14%, and it reversed the order's stability against small turns in 9 of the metals.", "The remaining notes are on the crystal's structure and ground state.", "Another structure of this formula, one built by analogy with a form of SnTaS₂, in space group P6_3/mmc, lies 12 meV per atom below the crystal.", "In its magnetic order, a distortion strains the crystal by up to 1.5% and shifts atoms by up to 0.01 Å, which is averaged out in the structure that is given."]}, "run_times": {"this_property": ["r²SCAN single point (8 atoms, 96 k-points, spin-polarised, light settings): 12 s on 4 vCPUs (Intel Xeon).", "r²SCAN single point with exchange couplings (8 atoms, 675 k-points, spin-polarised): 7.8 min on 8 vCPUs (Intel Xeon).", "UppASD, classical Heisenberg Monte Carlo temperature scan with the model's ground state and spin waves (2 spins and 706 couplings per cell, supercells of some thousands of spins): 11 min on 2 vCPUs (AMD EPYC).", "Together these used 86 vCPU-minutes."]}}